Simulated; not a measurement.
{"material": "amorphous Hf₀.₈Ga₀.₂O₁.₉ on 4H-SiC", "family": "amorphous insulators on GaN and silicon carbide", "design": {"channel": "4H-SiC", "host": "Hf", "guest": "Ga", "share": 0.2, "nitrogen": 0}, "what": "one periodic stack of amorphous Hf₀.₈Ga₀.₂O₁.₉ and 4H-SiC(0001), with two interfaces", "formula": "Ga6Hf24C120H24O69Si120", "method": "Quenched from the melt with the learned potential PET-MAD, and partly relaxed in r²SCAN with the channel's inner planes held. The barriers use this stack's line-up, HSE06 edges for the channel, and dielectric-dependent PBE0 edges for the vibrating glass. The channel is two mirrored halves, whose backs are capped with hydrogen and face each other across a gap.", "check_against_measurements": {"summary": "Barriers for holes were compared with 18 photoemission values from three groups, mostly of simple oxides on GaN. A change of insulator within one group's values was 0.63 eV off, against 1.03 eV for predicting no change, but among the metal oxides alone it was hardly better than predicting no change. Barriers for electrons failed the same check (1.6 eV off, no better than no change), and oxynitrides, the interface's own dipole and the other properties are unchecked.", "properties": {"barrier for holes": {"bar": "missed, with an error in a change of 0.63 eV, where 0.5 was allowed and predicting no change gives 1.03", "least_change_taken_as_resolved": "0.65 eV"}}, "failed": {"barrier for electrons": "an error in a change of 1.63 eV, against a bar of 0.50 and 1.60 for predicting no change"}}, "known_limit": "Against 12 measured cases on GaN and SiC, ten of this method's conduction edges were within about 0.8 eV, as often high as low. MgO's was about 3 eV too low, and that of an oxide of Al and Ti 1.5 eV too high. So a change in the barrier for electrons between insulators was no better than predicting none.", "caveats": ["By our own rule, a cell is partly crystallised if its cations' strongest Bragg peak is over half a perfect crystal's. Glassy ones have 0.15 to 0.4 of it, and some lie between.", "The hybrid's gaps of these glasses can miss those of real films by about 2 eV either way. Silica's is 9.9 eV against a measured 8.9 (Afanas'ev and Stesmans, 2000), and MgO's barriers on GaN are 2.3 eV for holes and 0.1 for electrons, against a measured 1.2 and 2.8 (Supardan and colleagues, 2019)."], "against_photoemission": "This very pair wasn't compared. In the check's HfO₂ on 4H-SiC, the insulator's conduction edge over the channel's valence edge is 0.23 eV above one group's measured value, and the barrier for holes is 0.57 eV above one group's measured value. This design may miss by another amount.", "quench_ps": 13.8, "partly_crystallised": false, "strongest_bragg_peak_of_the_cations": 0.322, "barriers_ev": {"electrons": 0.919, "holes": 1.664}, "r2scan_gap_at_one_k_point_ev": 2.998, "largest_force_left_ev_angstrom": 0.111, "structure_from_learned_potential": {"lattice_angstrom": [[9.228, 5.328, 0.0], [-9.228, 5.328, 0.0], [0.0, 0.0, 43.398]], "sites_fractional": [["Si", 0.0012, 0.5046, 0.6291], ["Si", 0.1696, 0.8418, 0.6315], ["Si", 0.0001, 0.0045, 0.6306], ["Si", 0.1669, 0.3405, 0.6321], ["Si", 0.3363, 0.6719, 0.6315], ["Si", 0.3362, 0.1773, 0.6314], ["Si", 0.5035, 0.5086, 0.6315], ["Si", 0.6694, 0.8441, 0.6321], ["Si", 0.4986, 0.0082, 0.6336], ["Si", 0.6692, 0.3419, 0.6315], ["Si", 0.8403, 0.6747, 0.6329], ["Si", 0.8342, 0.1722, 0.6313], ["C", 0.1699, 0.6729, 0.6173], ["C", 0.3349, 0.0084, 0.617], ["C", 0.1676, 0.1734, 0.6177], ["C", 0.3359, 0.5053, 0.617], ["C", 0.5008, 0.8407, 0.618], ["C", 0.5031, 0.3418, 0.6171], ["C", 0.6719, 0.6753, 0.6186], ["C", 0.834, 0.0059, 0.6165], ["C", 0.6664, 0.1724, 0.6179], ["C", 0.8352, 0.5069, 0.6169], ["C", 0.002, 0.8377, 0.6167], ["C", 0.0006, 0.3373, 0.6164], ["Si", 0.1676, 0.668, 0.5735], ["Si", 0.3337, 0.0015, 0.5737], ["Si", 0.1669, 0.1678, 0.5738], ["Si", 0.3337, 0.5007, 0.5736], ["Si", 0.5, 0.8348, 0.574], ["Si", 0.5004, 0.3346, 0.5735], ["Si", 0.6679, 0.6683, 0.5741], ["Si", 0.833, 0.0007, 0.5734], ["Si", 0.6661, 0.1673, 0.574], ["Si", 0.8333, 0.5013, 0.5733], ["Si", 0.0, 0.8335, 0.5735], ["Si", 0.0, 0.3335, 0.5732], ["C", 0.1667, 0.5, 0.5591], ["C", 0.3333, 0.8333, 0.5591], ["C", 0.1667, 1.0, 0.5591], ["C", 0.3333, 0.3333, 0.5591], ["C", 0.5, 0.6667, 0.5591], ["C", 0.5, 0.1667, 0.5591], ["C", 0.6667, 0.5, 0.5591], ["C", 0.8333, 0.8333, 0.5591], ["C", 0.6667, 1.0, 0.5591], ["C", 0.8333, 0.3333, 0.5591], ["C", 0.0, 0.6667, 0.5591], ["C", 0.0, 0.1667, 0.5591], ["Si", 0.1667, 0.5, 0.5154], ["Si", 0.3333, 0.8333, 0.5154], ["Si", 0.1667, 1.0, 0.5154], ["Si", 0.3333, 0.3333, 0.5154], ["Si", 0.5, 0.6667, 0.5154], ["Si", 0.5, 0.1667, 0.5154], ["Si", 0.6667, 0.5, 0.5154], ["Si", 0.8333, 0.8333, 0.5154], ["Si", 0.6667, 1.0, 0.5154], ["Si", 0.8333, 0.3333, 0.5154], ["Si", 0.0, 0.6667, 0.5154], ["Si", 0.0, 0.1667, 0.5154], ["C", 0.1667, 0.6667, 0.5009], ["C", 0.3333, 0.0, 0.5009], ["C", 0.1667, 0.1667, 0.5009], ["C", 0.3333, 0.5, 0.5009], ["C", 0.5, 0.8333, 0.5009], ["C", 0.5, 0.3333, 0.5009], ["C", 0.6667, 0.6667, 0.5009], ["C", 0.8333, 0.0, 0.5009], ["C", 0.6667, 0.1667, 0.5009], ["C", 0.8333, 0.5, 0.5009], ["C", 0.0, 0.8333, 0.5009], ["C", 0.0, 0.3333, 0.5009], ["Si", 0.1667, 0.6667, 0.4574], ["Si", 0.3333, 0.0, 0.4574], ["Si", 0.1667, 0.1667, 0.4574], ["Si", 0.3333, 0.5, 0.4574], ["Si", 0.5, 0.8333, 0.4574], ["Si", 0.5, 0.3333, 0.4574], ["Si", 0.6667, 0.6667, 0.4574], ["Si", 0.8333, 0.0, 0.4574], ["Si", 0.6667, 0.1667, 0.4574], ["Si", 0.8333, 0.5, 0.4574], ["Si", 0.0, 0.8333, 0.4574], ["Si", 0.0, 0.3333, 0.4574], ["C", 1.0, 0.5, 0.443], ["C", 0.1667, 0.8333, 0.443], ["C", 0.0, 0.0, 0.443], ["C", 0.1667, 0.3333, 0.443], ["C", 0.3333, 0.6667, 0.443], ["C", 0.3333, 0.1667, 0.443], ["C", 0.5, 0.5, 0.443], ["C", 0.6667, 0.8333, 0.443], ["C", 0.5, 1.0, 0.443], ["C", 0.6667, 0.3333, 0.443], ["C", 0.8333, 0.6667, 0.443], ["C", 0.8333, 0.1667, 0.443], ["Si", 1.0, 0.5, 0.3994], ["Si", 0.1667, 0.8333, 0.3994], ["Si", 0.0, 0.0, 0.3994], ["Si", 0.1667, 0.3333, 0.3994], ["Si", 0.3333, 0.6667, 0.3994], ["Si", 0.3333, 0.1667, 0.3994], ["Si", 0.5, 0.5, 0.3994], ["Si", 0.6667, 0.8333, 0.3994], ["Si", 0.5, 1.0, 0.3994], ["Si", 0.6667, 0.3333, 0.3994], ["Si", 0.8333, 0.6667, 0.3994], ["Si", 0.8333, 0.1667, 0.3994], ["C", 0.1667, 0.6667, 0.3849], ["C", 0.3333, 0.0, 0.3849], ["C", 0.1667, 0.1667, 0.3849], ["C", 0.3333, 0.5, 0.3849], ["C", 0.5, 0.8333, 0.3849], ["C", 0.5, 0.3333, 0.3849], ["C", 0.6667, 0.6667, 0.3849], ["C", 0.8333, 0.0, 0.3849], ["C", 0.6667, 0.1667, 0.3849], ["C", 0.8333, 0.5, 0.3849], ["C", 0.0, 0.8333, 0.3849], ["C", 0.0, 0.3333, 0.3849], ["H", 0.1667, 0.6667, 0.3602], ["H", 0.3333, 0.0, 0.3602], ["H", 0.1667, 0.1667, 0.3602], ["H", 0.3333, 0.5, 0.3602], ["H", 0.5, 0.8333, 0.3602], ["H", 0.5, 0.3333, 0.3602], ["H", 0.6667, 0.6667, 0.3602], ["H", 0.8333, 0.0, 0.3602], ["H", 0.6667, 0.1667, 0.3602], ["H", 0.8333, 0.5, 0.3602], ["H", 0.0, 0.8333, 0.3602], ["H", 0.0, 0.3333, 0.3602], ["Si", 0.0002, 0.5005, 0.0008], ["Si", 0.1626, 0.8301, 0.9995], ["Si", 0.9995, 0.9986, 0.0009], ["Si", 0.1617, 0.3297, 0.0016], ["Si", 0.3292, 0.6608, 0.0017], ["Si", 0.3323, 0.163, 0.9989], ["Si", 0.4923, 0.4942, 0.9991], ["Si", 0.6673, 0.832, 0.0014], ["Si", 0.495, 0.9973, 0.0001], ["Si", 0.6668, 0.3342, 0.9987], ["Si", 0.8297, 0.6671, 0.0016], ["Si", 0.8341, 0.1644, 0.9984], ["C", 0.1654, 0.6662, 0.0148], ["C", 0.3293, 0.9963, 0.0145], ["C", 0.1663, 0.165, 0.0144], ["C", 0.3289, 0.4958, 0.0155], ["C", 0.4975, 0.831, 0.0145], ["C", 0.4989, 0.3308, 0.0135], ["C", 0.6613, 0.6622, 0.0146], ["C", 0.8336, 0.9997, 0.0149], ["C", 0.6656, 0.1651, 0.0125], ["C", 0.8324, 0.4999, 0.0145], ["C", 0.9984, 0.8324, 0.0149], ["C", 0.9963, 0.3321, 0.0147], ["Si", 0.1664, 0.6668, 0.0583], ["Si", 0.3326, 0.9994, 0.0579], ["Si", 0.167, 0.1664, 0.058], ["Si", 0.3327, 0.4992, 0.0585], ["Si", 0.4995, 0.8331, 0.0581], ["Si", 0.4999, 0.3329, 0.0574], ["Si", 0.6653, 0.6654, 0.0581], ["Si", 0.8336, 0.0004, 0.0582], ["Si", 0.6666, 0.1666, 0.0572], ["Si", 0.8329, 0.4997, 0.0581], ["Si", 0.0001, 0.8334, 0.0583], ["Si", 0.999, 0.333, 0.0581], ["C", 0.1667, 0.5, 0.0724], ["C", 0.3333, 0.8333, 0.0724], ["C", 0.1667, 1.0, 0.0724], ["C", 0.3333, 0.3333, 0.0724], ["C", 0.5, 0.6667, 0.0724], ["C", 0.5, 0.1667, 0.0724], ["C", 0.6667, 0.5, 0.0724], ["C", 0.8333, 0.8333, 0.0724], ["C", 0.6667, 1.0, 0.0724], ["C", 0.8333, 0.3333, 0.0724], ["C", 0.0, 0.6667, 0.0724], ["C", 0.0, 0.1667, 0.0724], ["Si", 0.1667, 0.5, 0.116], ["Si", 0.3333, 0.8333, 0.116], ["Si", 0.1667, 1.0, 0.116], ["Si", 0.3333, 0.3333, 0.116], ["Si", 0.5, 0.6667, 0.116], ["Si", 0.5, 0.1667, 0.116], ["Si", 0.6667, 0.5, 0.116], ["Si", 0.8333, 0.8333, 0.116], ["Si", 0.6667, 1.0, 0.116], ["Si", 0.8333, 0.3333, 0.116], ["Si", 0.0, 0.6667, 0.116], ["Si", 0.0, 0.1667, 0.116], ["C", 0.1667, 0.6667, 0.1306], ["C", 0.3333, 0.0, 0.1306], ["C", 0.1667, 0.1667, 0.1306], ["C", 0.3333, 0.5, 0.1306], ["C", 0.5, 0.8333, 0.1306], ["C", 0.5, 0.3333, 0.1306], ["C", 0.6667, 0.6667, 0.1306], ["C", 0.8333, 0.0, 0.1306], ["C", 0.6667, 0.1667, 0.1306], ["C", 0.8333, 0.5, 0.1306], ["C", 0.0, 0.8333, 0.1306], ["C", 0.0, 0.3333, 0.1306], ["Si", 0.1667, 0.6667, 0.1741], ["Si", 0.3333, 0.0, 0.1741], ["Si", 0.1667, 0.1667, 0.1741], ["Si", 0.3333, 0.5, 0.1741], ["Si", 0.5, 0.8333, 0.1741], ["Si", 0.5, 0.3333, 0.1741], ["Si", 0.6667, 0.6667, 0.1741], ["Si", 0.8333, 0.0, 0.1741], ["Si", 0.6667, 0.1667, 0.1741], ["Si", 0.8333, 0.5, 0.1741], ["Si", 0.0, 0.8333, 0.1741], ["Si", 0.0, 0.3333, 0.1741], ["C", 1.0, 0.5, 0.1884], ["C", 0.1667, 0.8333, 0.1884], ["C", 0.0, 0.0, 0.1884], ["C", 0.1667, 0.3333, 0.1884], ["C", 0.3333, 0.6667, 0.1884], ["C", 0.3333, 0.1667, 0.1884], ["C", 0.5, 0.5, 0.1884], ["C", 0.6667, 0.8333, 0.1884], ["C", 0.5, 1.0, 0.1884], ["C", 0.6667, 0.3333, 0.1884], ["C", 0.8333, 0.6667, 0.1884], ["C", 0.8333, 0.1667, 0.1884], ["Si", 1.0, 0.5, 0.2321], ["Si", 0.1667, 0.8333, 0.2321], ["Si", 0.0, 0.0, 0.2321], ["Si", 0.1667, 0.3333, 0.2321], ["Si", 0.3333, 0.6667, 0.2321], ["Si", 0.3333, 0.1667, 0.2321], ["Si", 0.5, 0.5, 0.2321], ["Si", 0.6667, 0.8333, 0.2321], ["Si", 0.5, 1.0, 0.2321], ["Si", 0.6667, 0.3333, 0.2321], ["Si", 0.8333, 0.6667, 0.2321], ["Si", 0.8333, 0.1667, 0.2321], ["C", 0.1667, 0.6667, 0.2466], ["C", 0.3333, 0.0, 0.2466], ["C", 0.1667, 0.1667, 0.2466], ["C", 0.3333, 0.5, 0.2466], ["C", 0.5, 0.8333, 0.2466], ["C", 0.5, 0.3333, 0.2466], ["C", 0.6667, 0.6667, 0.2466], ["C", 0.8333, 0.0, 0.2466], ["C", 0.6667, 0.1667, 0.2466], ["C", 0.8333, 0.5, 0.2466], ["C", 0.0, 0.8333, 0.2466], ["C", 0.0, 0.3333, 0.2466], ["H", 0.1667, 0.6667, 0.2713], ["H", 0.3333, 0.0, 0.2713], ["H", 0.1667, 0.1667, 0.2713], ["H", 0.3333, 0.5, 0.2713], ["H", 0.5, 0.8333, 0.2713], ["H", 0.5, 0.3333, 0.2713], ["H", 0.6667, 0.6667, 0.2713], ["H", 0.8333, 0.0, 0.2713], ["H", 0.6667, 0.1667, 0.2713], ["H", 0.8333, 0.5, 0.2713], ["H", 0.0, 0.8333, 0.2713], ["H", 0.0, 0.3333, 0.2713], ["Hf", 0.994, 0.153, 0.9314], ["Hf", 0.3192, 0.0149, 0.6972], ["O", 0.9973, 0.519, 0.7221], ["O", 0.096, 0.9976, 0.7829], ["O", 0.1611, 0.2234, 0.8397], ["O", 0.6384, 0.9364, 0.7891], ["O", 0.2509, 0.269, 0.7731], ["Hf", 0.1576, 0.6483, 0.8206], ["O", 0.8332, 0.6723, 0.9635], ["O", 0.2618, 0.8092, 0.7881], ["O", 0.4633, 0.1487, 0.8963], ["O", 0.9532, 0.2023, 0.7772], ["O", 0.8253, 0.9818, 0.8326], ["O", 0.7719, 0.23, 0.7313], ["O", 0.7952, 0.3274, 0.7893], ["O", 0.3511, 0.1952, 0.6693], ["O", 0.9947, 0.6023, 0.7822], ["O", 0.5671, 0.7708, 0.8534], ["Hf", 0.4504, 0.8859, 0.7631], ["Ga", 0.137, 0.656, 0.931], ["O", 0.464, 0.6489, 0.9123], ["Hf", 0.3703, 0.7161, 0.8758], ["Hf", 0.1138, 0.8369, 0.7605], ["O", 0.6577, 0.0952, 0.8477], ["O", 0.9774, 0.6095, 0.8412], ["Hf", 0.7536, 0.0641, 0.7073], ["O", 0.3235, 0.6498, 0.9634], ["Hf", 0.9687, 0.8391, 0.9291], ["O", 0.6651, 0.3865, 0.8456], ["O", 0.9111, 0.1894, 0.8928], ["O", 0.3725, 0.1367, 0.825], ["O", 0.7086, 0.7553, 0.7207], ["O", 0.5083, 0.5169, 0.6701], ["Hf", 0.5089, 0.8237, 0.9394], ["Hf", 0.5275, 0.183, 0.8533], ["O", 0.1264, 0.3658, 0.7334], ["O", 0.4625, 0.2096, 0.721], ["O", 0.331, 0.6313, 0.7283], ["O", 0.3319, 0.1478, 0.9618], ["Hf", 0.6886, 0.6092, 0.754], ["Ga", 0.8522, 0.5089, 0.6928], ["O", 0.5148, 0.6427, 0.7801], ["O", 0.5628, 0.8961, 0.7231], ["Hf", 0.7529, 0.9965, 0.8754], ["O", 0.957, 0.6416, 0.9157], ["Hf", 0.3399, 0.0208, 0.9283], ["O", 0.1502, 0.8222, 0.9613], ["O", 0.001, 0.9968, 0.9625], ["O", 0.7067, 0.4674, 0.7223], ["Hf", 0.5143, 0.6941, 0.7013], ["Hf", 0.8059, 0.5145, 0.8144], ["Hf", 0.6592, 0.789, 0.8133], ["O", 0.8707, 0.9387, 0.9083], ["Hf", 0.9876, 0.4128, 0.7623], ["O", 0.314, 0.812, 0.9156], ["Ga", 0.5179, 0.3714, 0.695], ["O", 0.2969, 0.8076, 0.8489], ["O", 0.1795, 0.5332, 0.9076], ["O", 0.6686, 0.8355, 0.9641], ["O", 0.676, 0.366, 0.6695], ["O", 0.9872, 0.9909, 0.6674], ["Hf", 0.3232, 0.4782, 0.7607], ["O", 0.8547, 0.1631, 0.9611], ["Hf", 0.9229, 0.8656, 0.7042], ["O", 0.4859, 0.0149, 0.6712], ["O", 0.1853, 0.2875, 0.9071], ["O", 0.1762, 0.8558, 0.6689], ["Ga", 0.0616, 0.1348, 0.7564], ["O", 0.3377, 0.6615, 0.6699], ["O", 0.2958, 0.8838, 0.7331], ["O", 0.9132, 0.0384, 0.7261], ["O", 0.0027, 0.513, 0.9624], ["O", 0.4813, 0.4991, 0.7278], ["O", 0.1628, 0.3591, 0.6693], ["O", 0.48, 0.9828, 0.962], ["O", 0.9129, 0.7335, 0.7416], ["O", 0.6835, 0.3514, 0.9608], ["O", 0.1494, 0.3226, 0.9637], ["Hf", 0.8025, 0.1489, 0.8102], ["Hf", 0.3075, 0.4675, 0.9328], ["O", 0.9462, 0.3062, 0.8366], ["O", 0.9988, 0.5047, 0.6671], ["O", 0.8303, 0.1695, 0.6687], ["Hf", 0.1569, 0.5032, 0.6975], ["Ga", 0.8357, 0.5102, 0.945], ["Ga", 0.2278, 0.1548, 0.8095], ["O", 0.5811, 0.9338, 0.9014], ["O", 0.1496, 0.9642, 0.9101], ["O", 0.2428, 0.5413, 0.8486], ["O", 0.6648, 0.8522, 0.6701], ["Hf", 0.6234, 0.2715, 0.7529], ["O", 0.1798, 0.5107, 0.7863], ["O", 0.4637, 0.4823, 0.9623], ["O", 0.5142, 0.084, 0.7729], ["Hf", 0.104, 0.3342, 0.8641], ["O", 0.1271, 0.9762, 0.7222], ["O", 0.8582, 0.6769, 0.672], ["O", 0.6241, 0.4261, 0.7794], ["O", 0.7719, 0.6874, 0.8008]]}, "structure_after_r2scan": {"lattice_angstrom": [[9.228, 5.328, 0.0], [-9.228, 5.328, 0.0], [0.0, 0.0, 43.398]], "sites_fractional": [["Si", 0.002, 0.5011, 0.6291], ["Si", 0.1669, 0.8389, 0.6319], ["Si", 0.9978, 0.9996, 0.6308], ["Si", 0.1666, 0.3364, 0.6314], ["Si", 0.3364, 0.6679, 0.6315], ["Si", 0.3356, 0.1726, 0.6317], ["Si", 0.5029, 0.5036, 0.631], ["Si", 0.6691, 0.8394, 0.6316], ["Si", 0.4973, 0.0025, 0.633], ["Si", 0.6684, 0.3368, 0.6308], ["Si", 0.8392, 0.6686, 0.6323], ["Si", 0.8337, 0.1682, 0.6309], ["C", 0.17, 0.6709, 0.6177], ["C", 0.3335, 0.0041, 0.6172], ["C", 0.1667, 0.1687, 0.6179], ["C", 0.3356, 0.5018, 0.6168], ["C", 0.5005, 0.8365, 0.6178], ["C", 0.502, 0.3371, 0.6169], ["C", 0.6712, 0.671, 0.6183], ["C", 0.8336, 0.0025, 0.6163], ["C", 0.6656, 0.168, 0.6177], ["C", 0.8352, 0.5022, 0.6166], ["C", 0.0004, 0.8341, 0.6166], ["C", 0.0003, 0.3342, 0.6162], ["Si", 0.1678, 0.6679, 0.5737], ["Si", 0.3333, 0.0007, 0.5738], ["Si", 0.1666, 0.1669, 0.5739], ["Si", 0.3337, 0.5002, 0.5735], ["Si", 0.4999, 0.834, 0.5739], ["Si", 0.5001, 0.3337, 0.5734], ["Si", 0.668, 0.6677, 0.574], ["Si", 0.833, 0.0002, 0.5733], ["Si", 0.666, 0.1665, 0.5739], ["Si", 0.8334, 0.5005, 0.5732], ["Si", 0.9998, 0.833, 0.5735], ["Si", 0.9999, 0.3329, 0.5732], ["C", 0.1667, 0.5, 0.5591], ["C", 0.3333, 0.8333, 0.5591], ["C", 0.1667, 1.0, 0.5591], ["C", 0.3333, 0.3333, 0.5591], ["C", 0.5, 0.6667, 0.5591], ["C", 0.5, 0.1667, 0.5591], ["C", 0.6667, 0.5, 0.5591], ["C", 0.8333, 0.8333, 0.5591], ["C", 0.6667, 1.0, 0.5591], ["C", 0.8333, 0.3333, 0.5591], ["C", 0.0, 0.6667, 0.5591], ["C", 0.0, 0.1667, 0.5591], ["Si", 0.1667, 0.5, 0.5154], ["Si", 0.3333, 0.8333, 0.5154], ["Si", 0.1667, 1.0, 0.5154], ["Si", 0.3333, 0.3333, 0.5154], ["Si", 0.5, 0.6667, 0.5154], ["Si", 0.5, 0.1667, 0.5154], ["Si", 0.6667, 0.5, 0.5154], ["Si", 0.8333, 0.8333, 0.5154], ["Si", 0.6667, 1.0, 0.5154], ["Si", 0.8333, 0.3333, 0.5154], ["Si", 0.0, 0.6667, 0.5154], ["Si", 0.0, 0.1667, 0.5154], ["C", 0.1667, 0.6667, 0.5009], ["C", 0.3333, 0.0, 0.5009], ["C", 0.1667, 0.1667, 0.5009], ["C", 0.3333, 0.5, 0.5009], ["C", 0.5, 0.8333, 0.5009], ["C", 0.5, 0.3333, 0.5009], ["C", 0.6667, 0.6667, 0.5009], ["C", 0.8333, 0.0, 0.5009], ["C", 0.6667, 0.1667, 0.5009], ["C", 0.8333, 0.5, 0.5009], ["C", 0.0, 0.8333, 0.5009], ["C", 0.0, 0.3333, 0.5009], ["Si", 0.1667, 0.6667, 0.4574], ["Si", 0.3333, 0.0, 0.4574], ["Si", 0.1667, 0.1667, 0.4574], ["Si", 0.3333, 0.5, 0.4574], ["Si", 0.5, 0.8333, 0.4574], ["Si", 0.5, 0.3333, 0.4574], ["Si", 0.6667, 0.6667, 0.4574], ["Si", 0.8333, 0.0, 0.4574], ["Si", 0.6667, 0.1667, 0.4574], ["Si", 0.8333, 0.5, 0.4574], ["Si", 0.0, 0.8333, 0.4574], ["Si", 0.0, 0.3333, 0.4574], ["C", 1.0, 0.5, 0.443], ["C", 0.1667, 0.8333, 0.443], ["C", 0.0, 0.0, 0.443], ["C", 0.1667, 0.3333, 0.443], ["C", 0.3333, 0.6667, 0.443], ["C", 0.3333, 0.1667, 0.443], ["C", 0.5, 0.5, 0.443], ["C", 0.6667, 0.8333, 0.443], ["C", 0.5, 1.0, 0.443], ["C", 0.6667, 0.3333, 0.443], ["C", 0.8333, 0.6667, 0.443], ["C", 0.8333, 0.1667, 0.443], ["Si", 1.0, 0.5, 0.3994], ["Si", 0.1667, 0.8333, 0.3994], ["Si", 0.0, 0.0, 0.3994], ["Si", 0.1667, 0.3333, 0.3994], ["Si", 0.3333, 0.6667, 0.3994], ["Si", 0.3333, 0.1667, 0.3994], ["Si", 0.5, 0.5, 0.3994], ["Si", 0.6667, 0.8333, 0.3994], ["Si", 0.5, 1.0, 0.3994], ["Si", 0.6667, 0.3333, 0.3994], ["Si", 0.8333, 0.6667, 0.3994], ["Si", 0.8333, 0.1667, 0.3994], ["C", 0.1667, 0.6667, 0.3849], ["C", 0.3333, 0.0, 0.3849], ["C", 0.1667, 0.1667, 0.3849], ["C", 0.3333, 0.5, 0.3849], ["C", 0.5, 0.8333, 0.3849], ["C", 0.5, 0.3333, 0.3849], ["C", 0.6667, 0.6667, 0.3849], ["C", 0.8333, 0.0, 0.3849], ["C", 0.6667, 0.1667, 0.3849], ["C", 0.8333, 0.5, 0.3849], ["C", 0.0, 0.8333, 0.3849], ["C", 0.0, 0.3333, 0.3849], ["H", 0.1667, 0.6667, 0.3602], ["H", 0.3333, 0.0, 0.3602], ["H", 0.1667, 0.1667, 0.3602], ["H", 0.3333, 0.5, 0.3602], ["H", 0.5, 0.8333, 0.3602], ["H", 0.5, 0.3333, 0.3602], ["H", 0.6667, 0.6667, 0.3602], ["H", 0.8333, 0.0, 0.3602], ["H", 0.6667, 0.1667, 0.3602], ["H", 0.8333, 0.5, 0.3602], ["H", 0.0, 0.8333, 0.3602], ["H", 0.0, 0.3333, 0.3602], ["Si", 0.0012, 0.4991, 0.0011], ["Si", 0.1639, 0.8292, 0.9995], ["Si", 0.0001, 0.9973, 0.0008], ["Si", 0.1619, 0.3282, 0.0015], ["Si", 0.3301, 0.6599, 0.0016], ["Si", 0.3337, 0.1622, 0.9986], ["Si", 0.4934, 0.493, 0.9993], ["Si", 0.6679, 0.831, 0.0012], ["Si", 0.4961, 0.9958, 0.9997], ["Si", 0.6676, 0.3332, 0.9984], ["Si", 0.8303, 0.6656, 0.0015], ["Si", 0.8348, 0.1632, 0.9983], ["C", 0.1664, 0.6652, 0.0148], ["C", 0.3307, 0.9957, 0.0143], ["C", 0.1672, 0.1638, 0.0142], ["C", 0.3294, 0.4947, 0.0153], ["C", 0.4984, 0.8301, 0.0144], ["C", 0.4998, 0.3297, 0.0135], ["C", 0.6623, 0.6615, 0.0145], ["C", 0.8343, 0.9986, 0.0147], ["C", 0.6663, 0.164, 0.0123], ["C", 0.8332, 0.4988, 0.0145], ["C", 0.9991, 0.8312, 0.0147], ["C", 0.9968, 0.3307, 0.0146], ["Si", 0.1667, 0.6667, 0.0582], ["Si", 0.3327, 0.9992, 0.0577], ["Si", 0.1671, 0.1661, 0.0579], ["Si", 0.3326, 0.4989, 0.0584], ["Si", 0.4995, 0.8328, 0.058], ["Si", 0.5, 0.3325, 0.0573], ["Si", 0.6655, 0.6653, 0.058], ["Si", 0.8337, 0.0002, 0.058], ["Si", 0.6667, 0.1663, 0.0571], ["Si", 0.833, 0.4995, 0.058], ["Si", 0.0001, 0.8332, 0.0582], ["Si", 0.999, 0.3327, 0.0581], ["C", 0.1667, 0.5, 0.0724], ["C", 0.3333, 0.8333, 0.0724], ["C", 0.1667, 1.0, 0.0724], ["C", 0.3333, 0.3333, 0.0724], ["C", 0.5, 0.6667, 0.0724], ["C", 0.5, 0.1667, 0.0724], ["C", 0.6667, 0.5, 0.0724], ["C", 0.8333, 0.8333, 0.0724], ["C", 0.6667, 1.0, 0.0724], ["C", 0.8333, 0.3333, 0.0724], ["C", 0.0, 0.6667, 0.0724], ["C", 0.0, 0.1667, 0.0724], ["Si", 0.1667, 0.5, 0.116], ["Si", 0.3333, 0.8333, 0.116], ["Si", 0.1667, 1.0, 0.116], ["Si", 0.3333, 0.3333, 0.116], ["Si", 0.5, 0.6667, 0.116], ["Si", 0.5, 0.1667, 0.116], ["Si", 0.6667, 0.5, 0.116], ["Si", 0.8333, 0.8333, 0.116], ["Si", 0.6667, 1.0, 0.116], ["Si", 0.8333, 0.3333, 0.116], ["Si", 0.0, 0.6667, 0.116], ["Si", 0.0, 0.1667, 0.116], ["C", 0.1667, 0.6667, 0.1306], ["C", 0.3333, 0.0, 0.1306], ["C", 0.1667, 0.1667, 0.1306], ["C", 0.3333, 0.5, 0.1306], ["C", 0.5, 0.8333, 0.1306], ["C", 0.5, 0.3333, 0.1306], ["C", 0.6667, 0.6667, 0.1306], ["C", 0.8333, 0.0, 0.1306], ["C", 0.6667, 0.1667, 0.1306], ["C", 0.8333, 0.5, 0.1306], ["C", 0.0, 0.8333, 0.1306], ["C", 0.0, 0.3333, 0.1306], ["Si", 0.1667, 0.6667, 0.1741], ["Si", 0.3333, 0.0, 0.1741], ["Si", 0.1667, 0.1667, 0.1741], ["Si", 0.3333, 0.5, 0.1741], ["Si", 0.5, 0.8333, 0.1741], ["Si", 0.5, 0.3333, 0.1741], ["Si", 0.6667, 0.6667, 0.1741], ["Si", 0.8333, 0.0, 0.1741], ["Si", 0.6667, 0.1667, 0.1741], ["Si", 0.8333, 0.5, 0.1741], ["Si", 0.0, 0.8333, 0.1741], ["Si", 0.0, 0.3333, 0.1741], ["C", 1.0, 0.5, 0.1884], ["C", 0.1667, 0.8333, 0.1884], ["C", 0.0, 0.0, 0.1884], ["C", 0.1667, 0.3333, 0.1884], ["C", 0.3333, 0.6667, 0.1884], ["C", 0.3333, 0.1667, 0.1884], ["C", 0.5, 0.5, 0.1884], ["C", 0.6667, 0.8333, 0.1884], ["C", 0.5, 1.0, 0.1884], ["C", 0.6667, 0.3333, 0.1884], ["C", 0.8333, 0.6667, 0.1884], ["C", 0.8333, 0.1667, 0.1884], ["Si", 1.0, 0.5, 0.2321], ["Si", 0.1667, 0.8333, 0.2321], ["Si", 0.0, 0.0, 0.2321], ["Si", 0.1667, 0.3333, 0.2321], ["Si", 0.3333, 0.6667, 0.2321], ["Si", 0.3333, 0.1667, 0.2321], ["Si", 0.5, 0.5, 0.2321], ["Si", 0.6667, 0.8333, 0.2321], ["Si", 0.5, 1.0, 0.2321], ["Si", 0.6667, 0.3333, 0.2321], ["Si", 0.8333, 0.6667, 0.2321], ["Si", 0.8333, 0.1667, 0.2321], ["C", 0.1667, 0.6667, 0.2466], ["C", 0.3333, 0.0, 0.2466], ["C", 0.1667, 0.1667, 0.2466], ["C", 0.3333, 0.5, 0.2466], ["C", 0.5, 0.8333, 0.2466], ["C", 0.5, 0.3333, 0.2466], ["C", 0.6667, 0.6667, 0.2466], ["C", 0.8333, 0.0, 0.2466], ["C", 0.6667, 0.1667, 0.2466], ["C", 0.8333, 0.5, 0.2466], ["C", 0.0, 0.8333, 0.2466], ["C", 0.0, 0.3333, 0.2466], ["H", 0.1667, 0.6667, 0.2713], ["H", 0.3333, 0.0, 0.2713], ["H", 0.1667, 0.1667, 0.2713], ["H", 0.3333, 0.5, 0.2713], ["H", 0.5, 0.8333, 0.2713], ["H", 0.5, 0.3333, 0.2713], ["H", 0.6667, 0.6667, 0.2713], ["H", 0.8333, 0.0, 0.2713], ["H", 0.6667, 0.1667, 0.2713], ["H", 0.8333, 0.5, 0.2713], ["H", 0.0, 0.8333, 0.2713], ["H", 0.0, 0.3333, 0.2713], ["Hf", 0.9944, 0.1474, 0.9317], ["Hf", 0.3237, 0.0045, 0.6979], ["O", 0.001, 0.4982, 0.7223], ["O", 0.1017, 0.9645, 0.7847], ["O", 0.1769, 0.2002, 0.8393], ["O", 0.6372, 0.9041, 0.7884], ["O", 0.2556, 0.2395, 0.7716], ["Hf", 0.1623, 0.6182, 0.8199], ["O", 0.8345, 0.6686, 0.9634], ["O", 0.2674, 0.7788, 0.7868], ["O", 0.4686, 0.136, 0.8957], ["O", 0.9624, 0.1704, 0.7752], ["O", 0.8272, 0.9531, 0.832], ["O", 0.7823, 0.2095, 0.7307], ["O", 0.801, 0.2993, 0.7884], ["O", 0.3517, 0.1871, 0.6697], ["O", 0.0005, 0.5763, 0.7813], ["O", 0.5667, 0.7467, 0.8529], ["Hf", 0.4535, 0.8581, 0.7612], ["Ga", 0.1422, 0.6525, 0.9316], ["O", 0.4672, 0.6409, 0.9129], ["Hf", 0.3722, 0.6998, 0.8759], ["Hf", 0.1184, 0.8076, 0.761], ["O", 0.6677, 0.0774, 0.8458], ["O", 0.9816, 0.574, 0.8404], ["Hf", 0.7614, 0.0444, 0.7055], ["O", 0.3244, 0.6486, 0.9632], ["Hf", 0.9727, 0.834, 0.9294], ["O", 0.6697, 0.3652, 0.8448], ["O", 0.9156, 0.1727, 0.8912], ["O", 0.3875, 0.1155, 0.823], ["O", 0.7149, 0.7315, 0.7186], ["O", 0.5101, 0.5087, 0.6694], ["Hf", 0.5103, 0.8193, 0.9388], ["Hf", 0.5364, 0.1619, 0.8529], ["O", 0.1379, 0.354, 0.7319], ["O", 0.4703, 0.1938, 0.7204], ["O", 0.3437, 0.6174, 0.729], ["O", 0.335, 0.1468, 0.9614], ["Hf", 0.6955, 0.5887, 0.7533], ["Ga", 0.8547, 0.4938, 0.6923], ["O", 0.5214, 0.613, 0.7793], ["O", 0.5704, 0.8804, 0.722], ["Hf", 0.756, 0.9768, 0.8745], ["O", 0.9613, 0.6377, 0.9158], ["Hf", 0.342, 0.0167, 0.9283], ["O", 0.1535, 0.821, 0.9611], ["O", 0.0027, 0.9941, 0.9623], ["O", 0.7139, 0.4485, 0.722], ["Hf", 0.5211, 0.6791, 0.7003], ["Hf", 0.8106, 0.4879, 0.8133], ["Hf", 0.6613, 0.7606, 0.8133], ["O", 0.8694, 0.925, 0.9082], ["Hf", 0.9946, 0.3844, 0.7613], ["O", 0.3168, 0.8086, 0.915], ["Ga", 0.5182, 0.3568, 0.6945], ["O", 0.2972, 0.7832, 0.8473], ["O", 0.1842, 0.5298, 0.9087], ["O", 0.6693, 0.8345, 0.9639], ["O", 0.6751, 0.3572, 0.6688], ["O", 0.9797, 0.9808, 0.6677], ["Hf", 0.3281, 0.4506, 0.7599], ["O", 0.8553, 0.1602, 0.9607], ["Hf", 0.9332, 0.848, 0.7031], ["O", 0.4808, 0.0021, 0.6706], ["O", 0.1883, 0.2794, 0.9073], ["O", 0.166, 0.8553, 0.6696], ["Ga", 0.0709, 0.0944, 0.7548], ["O", 0.3408, 0.6559, 0.67], ["O", 0.2925, 0.8598, 0.7317], ["O", 0.9107, 0.0108, 0.7256], ["O", 0.0046, 0.5106, 0.9626], ["O", 0.4851, 0.4743, 0.7266], ["O", 0.1647, 0.3525, 0.6687], ["O", 0.4817, 0.9791, 0.9616], ["O", 0.922, 0.7137, 0.7403], ["O", 0.6854, 0.3496, 0.9606], ["O", 0.1489, 0.3196, 0.9635], ["Hf", 0.8102, 0.1192, 0.8078], ["Hf", 0.3092, 0.4609, 0.9331], ["O", 0.9578, 0.2754, 0.8336], ["O", 0.0035, 0.5005, 0.6671], ["O", 0.8312, 0.1635, 0.6683], ["Hf", 0.164, 0.4951, 0.6973], ["Ga", 0.8392, 0.5077, 0.9453], ["Ga", 0.2376, 0.1283, 0.8086], ["O", 0.582, 0.9192, 0.8995], ["O", 0.1526, 0.9621, 0.91], ["O", 0.2478, 0.5174, 0.8497], ["O", 0.6654, 0.8453, 0.6696], ["Hf", 0.6324, 0.2488, 0.7517], ["O", 0.1858, 0.4809, 0.7863], ["O", 0.4659, 0.4801, 0.9625], ["O", 0.5186, 0.0574, 0.7696], ["Hf", 0.1109, 0.3065, 0.8625], ["O", 0.1334, 0.9752, 0.7247], ["O", 0.8586, 0.6644, 0.6712], ["O", 0.635, 0.4046, 0.7781], ["O", 0.7789, 0.6633, 0.8002]]}, "definitions": "The barrier for holes is the channel's valence edge less the insulator's, and that for electrons is the insulator's conduction edge less the channel's. By our own rule, the glass's valence edge passes over one filled level for every 20 anions, which in oxides usually puts it 0.2 to 0.7 eV under the highest, and with nitrogen can put it further. Its conduction edge passes over up to as many empty levels that are spread over fewer than ten atoms.", "run_times": ["r²SCAN and HSE06 on the channel's crystal (8 atoms): 8 s on 16 vCPUs (Intel Xeon).", "melt, quench and vibrations of the glass with PET-MAD, 6 runs (116 atoms): 2,748 to 3,529 s each on 4 vCPUs (AMD EPYC).", "r²SCAN relaxation of the glass in the DFT code, 6 runs (116 atoms): 183 to 1,103 s each on 16 vCPUs (AMD EPYC).", "levels of the glass in the DFT code, once with HSE06 and twice with dielectric-dependent PBE0, 6 runs (116 atoms): 951 to 1,694 s each on 16 vCPUs (AMD EPYC).", "melt and quench of the insulator on the channel with PET-MAD, 10 runs (267 atoms): 1,238 to 2,472 s each on 16 vCPUs (AMD EPYC).", "r²SCAN relaxation of the stack in the DFT code, 10 runs (363 atoms): 192 to 507 s each on 16 vCPUs (AMD EPYC)."]}